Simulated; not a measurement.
{"property": "XPS core-level shifts at a defect", "host": "bulk hexagonal BN", "formula": "BN", "space_group": "P6_3/mmc", "defect": "N on a site of B", "symbol": "N_B(+2)", "charge": 2, "series": ["Core-level shifts of the host's atoms around native defects in bulk hexagonal BN"], "method": "Every value is calculated by DFT, and not measured, in the plane-wave PAW program VASP 6.6.1. The cell has 168 sites, on the measured lattice (Wyckoff, Crystal Structures, volume 1, 1963), with one mean-value k-point, a cutoff of 410 eV and the PAW files B_GW and N. The start is the lowest state of this charge in an earlier search of many sites, shapes and spins, in r²SCAN and HSE06. Its relaxation is in the meta-GGA r²SCAN, as a closed shell. That state's bonds, charges and core levels are used to choose at most three atoms, within 5.5 Å of the defect. On that structure, r²SCAN, the screened hybrid HSE06 and the GGA PBEsol give each one's binding energy as the difference of two total energies (ΔSCF), without and with a whole core hole. Its electron leaves the cell, the valence electrons relax, and the atoms and the other core electrons are held. The hole has no spin, and there is no spin–orbit coupling. Such an energy holds a constant of the PAW file, so only its shift is given, from a reference in the same supercell. Our own code aligns each cell with the perfect one by its far atoms' core levels, and takes out the potential of a charged defect's images, as Kumagai and Oba's point charges (Phys. Rev. B 89, 195205) in the crystal's calculated static permittivity. Bader charges are from critic2, with the smooth valence density summed in the whole density's basins, so they can differ from all-electron ones. The warm-ups start from neutral atoms' density, which in a charged cell draws a harmless warning from VASP's mixer (BRMIX).", "definitions": "A positive shift is to a higher binding energy. It's that between two peaks of one sample, with one Fermi level, in the limit of few defects. A defect that moves the Fermi level also moves all the peaks together, which isn't counted. A charged defect's own potential is counted, with no screening by free carriers or by a nearby defect of the other sign. The initial-state part is from the Kohn–Sham core level in the ground state, and the screening part is the rest, which is negative where the electrons screen the hole better than at the reference. The final state is the one that an SCF with a closed shell reached, and there are no satellites, widths or intensities. Few atoms lie beside a dilute defect, so a shift doesn't show that its peak could be seen. A small v is a vacancy.", "lab_check": "This method missed its lab check, whose mark was a mean miss of 25%. On 36 shifts of a host's atom with one or two known bonds changed, r²SCAN's mean miss was 0.63 eV, or 56% of the measured shifts' mean size (59% in HSE06 and 52% in PBEsol). Of the 34 that were measured at 0.3 eV or more, it gave 33 the right sign and 1 almost no shift, but it gave the smaller shift of Si–H in silicon the wrong sign. All are lines of O, C, Si, Ge or As, so no metal's line was checked, and none was measured at a lone defect in a bulk crystal. They are of the same bond at a surface, at an interface or in a film, where its strain, screening and charge differ. Our shift was too large in 13 of the 14 where our defect was charged (mostly O–H), and too small in 15 of the 22 where it was neutral. On 6 shifts between two forms of a guest, mostly in heavily doped or implanted samples, r²SCAN's mean miss was 2.55 eV (89%), with every sign right. Most of that miss is from two shifts in SiO₂ between forms of opposite charge, which it made about 2.5 times too large.", "known_error": "In our tests in r²SCAN, a cell about twice as large moved 35 shifts at 16 charged defects by a mean 0.02 eV (1.5% of their mean size) and at most 0.08, and 12 shifts at 6 neutral ones by a mean 0.04 eV (6%) and at most 0.15, at a deep defect in silicon. A cutoff of 600 eV with harder PAW files for the light elements moved 20 shifts by a mean 0.01 eV (0.7%). Like atoms' core levels in the perfect cells differ by up to 0.04 eV, and mostly by under 0.01, so a shift of under 0.1 eV means little. Searching 61 defects again, with three times the random moves, found a lower state at 7 of their 183 stable charges (4%).", "notes": ["In our test on one pair of gas molecules, the frozen core of this PAW file for B made the B 1s shift 7% larger than all-electron ΔSCF's in PySCF."], "lines": [{"line": "N 1s", "atom": "N1", "which": "part of the defect itself, on no site of N's own or sharing one", "neighbours_in_r²SCAN": "3 N at 1.35 Å", "Bader_charge_in_r²SCAN_e": 0.08, "against": "the line of N in the perfect crystal", "no_value": {"r²SCAN": "With the core hole, a level was partly filled."}}, {"line": "B 1s", "atom": "B10", "which": "of the B at and around the defect, the one with the largest initial-state shift, which is on or near a site of its own, 2.5 Å from the nearest part of the defect", "neighbours_in_r²SCAN": "3 N at 1.41 to 1.52 Å", "Bader_charge_in_r²SCAN_e": 2.22, "against": "the line of B in the perfect crystal", "note": "With the hole the lowest empty level lies only 0.16 eV in r²SCAN and 0.12 eV in PBEsol above the highest filled one, at this k-point, and the far atoms feel only part of the charge that they do of a hole in the perfect crystal (66% in PBEsol). So some charge may have fallen towards that hole, or another final state may lie close by, and this shift is less sure.", "shift_eV": {"r²SCAN": 2.65, "HSE06": 2.76, "PBEsol": 2.56}, "agreement_between_methods": "The three methods agree on the sign. They span 0.20 eV, or 8% of their mean size.", "parts_in_r²SCAN_eV": {"initial_state": 2.77, "screening": -0.12}, "alignment_and_images_included_in_r²SCAN_eV": 1.31, "reference_sites_in_r²SCAN": [{"neighbours": "3 N at 1.45 Å", "Bader_charge_e": 2.22}]}], "structure_in_r²SCAN": {"shape": "One N lies on a 3-fold site of B, with 3 N at 1.35 Å.", "largest_force_eV_per_Å": 0.02, "triplet_above_the_closed_shell_at_this_structure_and_k_point_eV": 1.19, "nearest_and_most_shifted_atoms": {"columns": "atom, x, y and z (Å from the defect's middle), Bader charge (e), and initial-state shift (eV; B 1s and N 1s) from its own site in the perfect crystal, or for one of the defect's own atoms from its reference", "rows": ["N1 0.000 0.000 0.000 +0.08 +10.34", "N2 -1.167 -0.674 0.000 -1.10 +5.62", "N3 1.167 -0.674 0.000 -1.10 +5.62", "N4 0.000 1.349 0.000 -1.10 +5.62", "B5 -1.288 2.158 0.000 +2.22 +2.77", "B6 1.288 2.158 0.000 +2.22 +2.77", "B7 -2.514 0.038 0.000 +2.21 +2.75", "B8 2.514 0.039 0.000 +2.21 +2.76", "B9 1.224 -2.196 0.000 +2.22 +2.77", "B10 -1.224 -2.196 0.000 +2.22 +2.77", "N11 -2.509 1.451 0.000 -2.19 +2.30", "N12 2.509 1.451 0.000 -2.19 +2.30", "N13 0.000 -2.901 0.000 -2.19 +2.33", "N14 -0.014 -0.038 -3.293 -2.22 +1.16", "N15 -0.014 -0.038 3.296 -2.22 +1.16", "B16 -0.014 1.410 -3.320 +2.22 +1.05"]}, "primitive_cell_Å": ["2.5040 0.0000 0.0000", "-1.2520 2.1685 0.0000", "0.0000 0.0000 6.6610"], "supercell_matrix": [[-2, 3, -1], [-2, 3, 1], [5, 3, -1]], "nearest_image_Å": 12.8}, "run_times": ["r²SCAN relaxation in VASP, with core levels and a triplet's single point (168 atoms): 481 s on 16 vCPUs (AMD EPYC).", "r²SCAN relaxation of the perfect cell in VASP, with core levels (168 atoms): 107 s on 16 vCPUs (AMD EPYC).", "r²SCAN single point in VASP, and its Bader charges in critic2, 2 runs (168 atoms): 168 to 213 s each on 16 vCPUs (AMD EPYC).", "r²SCAN single points without a core hole and with each, in VASP, from a semilocal warm-up, 3 runs (168 atoms): 460 to 1,269 s each on 16 vCPUs (AMD EPYC, Intel Xeon).", "HSE06 single point without a core hole, in VASP, from a semilocal warm-up, 2 runs (168 atoms): 297 to 569 s each on 16 vCPUs (Intel Xeon).", "HSE06 single point with a core hole, in VASP, from a semilocal warm-up, 2 runs (168 atoms): 361 to 536 s each on 16 vCPUs (AMD EPYC).", "PBEsol single points without a core hole and with each, in VASP, from a semilocal warm-up, 2 runs (168 atoms): 140 to 320 s each on 16 vCPUs (AMD EPYC, Intel Xeon).", "PBEsol single point without a core hole, in VASP, from a semilocal warm-up (168 atoms): 57 s on 16 vCPUs (AMD EPYC)."]}